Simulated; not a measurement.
{"formula": "MgCr2O4", "space_group": "Fd-3m", "property": "relaxed structure and ground state", "method": {"name": "LAK", "program": "VASP 6.6.1", "in_general": "The crystal is relaxed with density functional theory in VASP, a plane-wave PAW code, using LAK, a meta-GGA functional, with spin. DFT starts from a learned potential's guess (PET-MAD or PET-OMat) where that lies near the starting structure, and from the starting structure too where the guess goes far. A few collinear magnetic orders are tried wherever a moment survives, and the relaxation keeps the starting symmetry unless such an order lowers it. All this is at 0 K, for perfectly ordered crystals, without zero-point energy, spin–orbit coupling, a Hubbard U or long-range dispersion forces. VASP gives the energies, forces and stresses, and our own optimiser moves the atoms and the cell, with the stress corrected for the finite cutoff."}, "values": {"volume_Å3_per_atom": 10.57, "density_g_per_cm3": 4.31, "formation_energy_eV_per_atom": -2.719, "band_gap_eV": 3.16, "least_direct_gap_eV": 3.16, "magnetic_order": "antiferromagnetic", "net_spin_moment_μB_per_formula_unit": 0.0, "largest_atomic_spin_moment_μB": 2.45}, "structure": {"origin_choice": 2, "cell": {"a": 8.397}, "sites": [["Mg", "8a", 0.125, 0.125, 0.125], ["Cr", "16d", 0.5, 0.5, 0.5], ["O", "32e", 0.2608, 0.2608, 0.2608]], "relaxed_in": "LAK", "starting_structure": "a measured one from the Crystallography Open Database", "before_relaxation": {"space_group": "Fd-3m", "origin_choice": 2, "cell": {"a": 8.327}, "sites": [["Mg", "8a", 0.125, 0.125, 0.125], ["Cr", "16d", 0.5, 0.5, 0.5], ["O", "32e", 0.2589, 0.2589, 0.2589]]}}, "measured": ["Measured at an unlisted temperature: a = 8.329 Å (Tarantino et al., IUCrJ, 2016; COD 1543900). The relaxed volume is 2.5% larger. In the measured cell, the relaxed fractional coordinates put every atom within 0.01 Å of its measured place.", "The calculation began from the structure of COD 1533115 (Ehrenberg et al., Powder Diffraction 17, 230, 2002)."], "notes_on_the_results": {"notes": ["Relaxed MgCr₂O₄: space group Fd-3m, 14 atoms in the primitive cell, 10.57 Å³ per atom, 4.31 g/cm³", "Neighbours: Mg has 4 O at 1.97 Å [MgO₄ tetrahedron]. Cr has 6 O at 2.01 Å [CrO₆ octahedron, angles 85 to 95°]. O has 1 Mg at 1.97 Å and 3 Cr at 2.01 Å. The shortest Cr–Cr distance is 2.97 Å, Mg–Cr 3.48 Å and Mg–Mg 3.64 Å.", "Formation energy: −2.719 eV per atom, from hcp Mg (space group P6_3/mmc), antiferromagnetic bcc Cr (space group Im-3m) and O₂ molecules.", "Magnetism: antiferromagnetic, with no net moment. Spins are opposed in 2/3 of the Cr–Cr pairs at 2.97 Å. The spins form (210) layers 0.9 Å apart, two up and two down. The moments within atomic spheres, whose radii are about 0.4 of each atom's shortest bond and so grow with it, are Cr ±2.45 μB.", "This is the lowest state found from six collinear starts. On the structure relaxed from parallel spins, rougher runs with fewer k-points give the states these energies in meV per Cr, by the share of Cr–Cr pairs that are opposed: this order (2/3 at 2.97 Å and 1/3 at 5.15 Å), −18.8; 2/3 at 2.97 Å and 2/3 at 5.15 Å, −18.5; half at 2.97 Å and half at 5.15 Å, −14.0; 1/3 at 2.97 Å and 2/3 at 5.15 Å, −9.0; parallel, 0. With each relaxed and with the full k-points, this state lies 22 meV per Cr below parallel spins. The list leaves out the state without moments, which lies at +2592.", "This order strains the crystal by up to 0.3% and shifts atoms by up to 0.01 Å, which is averaged out in the structure above.", "Band gap (LAK): 3.16 eV, direct. That is in the zone of the magnetic cell, which is twice as large as the crystal's primitive cell and folds its bands."]}, "run_times": {"this_calculation": ["The learned potential PET-OMat, first guess at the structure, which DFT may not use (14 atoms): 10 s on 4 vCPUs (Intel Xeon).", "VASP, LAK single point, 10 runs: from 93 s (14 atoms, 3×3×3 k-mesh, light settings) to 17 min (28 atoms, 32 k-points, spin-polarised, light settings) on 4 vCPUs (AMD EPYC), summing to 64 min.", "VASP, LAK single point (28 atoms, 64 k-points, spin-polarised): 6.5 min on 16 vCPUs (Intel Xeon).", "The learned potential PET-OMat, finite-difference Hessian to precondition DFT's relaxation, 3 runs: from 8 s (28 atoms) to 9 s (14 atoms) on 4 vCPUs (Intel Xeon), summing to 25 s.", "VASP, LAK relaxation (14 atoms, 3×3×3 k-mesh, spin-polarised, 3 steps): 9.0 min on 4 vCPUs (AMD EPYC).", "VASP, LAK relaxation, 2 runs (3×3×3 k-mesh, spin-polarised): 4.0 min (14 atoms, 3 steps) and 7.5 min (28 atoms, 4 steps) on 16 vCPUs (AMD EPYC).", "VASP, LAK single point with band energies (28 atoms, 64 k-points, bands at 95 k-points, spin-polarised): 46 min on 16 vCPUs (AMD EPYC).", "Together these used 22 vCPU-hours."]}}